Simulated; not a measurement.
{"formula": "MgHgCd2Se4", "space_group": "I-42m", "property": "point defect", "of": {"defect": "Hg on Cd's site"}, "method": {"name": "r²SCAN+rVV10 supercell at one k-point, searched from several starting structures in PBEsol, corrected for its size, and set against HSE06's band edges", "program": "VASP 6.6.1, with our DFT code for the band edges and the permittivity, and pydefect 0.10.1 for the correction", "known_error": "This sort of defect wasn't checked systematically, but donors' levels deeper than 0.1 eV were 0.4 eV from measured ones on average, and anion vacancies' 0.6 eV; formation energies were 0.5 eV off for Schottky and Frenkel pairs, nearly all in halides, and a like calculation of neutral oxygen vacancies was 0.8 eV off."}, "notes": ["Charges from +2 to −2 were calculated, in a supercell of 48 atoms whose images lie 11.3 Å apart. There, at one k-point, VASP relaxed 14 defect structures with PBEsol, and then, with r²SCAN+rVV10, the best at each charge that the defect held. A relaxation stops, often at its first step in the second functional, once it is predicted to gain under 4 meV more in the first or 8 meV in the second, and that gain is counted. One that runs out of steps may have up to 50 meV left. The size correction (after Kumagai and Oba) uses a static permittivity of 10.7 to 11.7 by axis.", "The remaining notes are on the crystal's structure and ground state.", "Without spin–orbit coupling, a narrow gap in r²SCAN+rVV10 of a compound of Sb, Te, Hg or Tl can be too wide as well as too narrow.", "With spin–orbit coupling a gap in r²SCAN+rVV10 is usually too narrow, so it needn't be nearer the real one than the gap without."], "caution": "Some of these results are doubtful; see the notes after them.", "values": {"host_band_gap_eV": 1.61, "stable_charges": [0], "transition_levels": [], "formation_energy_with_fermi_level_at_valence_band_top_eV": {"+2": 0.6, "+1": 0.42, "0": 0.08}, "formation_energy_with_fermi_level_in_mid_gap_eV": 0.08, "growth_for_these_energies": {"favours_the_defect": "most", "chemical_potentials_from_elements_at_0_K_eV": {"Hg": 0.0, "Cd": -0.95}, "in_equilibrium_with": ["the phases into which the crystal would decompose, in its place", "solid HgSe from the Materials Project", "solid MgSe from the Materials Project"]}}, "structure": {"cell": {"a": 6.058, "c": 12.169}, "sites": [["Mg", "2a", 0, 0, 0], ["Hg", "2b", 0, 0, 0.5], ["Cd", "4d", 0, 0.5, 0.25], ["Se", "8i", 0.2423, 0.2423, 0.1232]], "relaxed_in": "r²SCAN+rVV10", "starting_structure": "a calculated one from the Alexandria database"}, "ground_state": {"method": "r²SCAN+rVV10", "program": "our DFT code", "energy_above_hull_meV_per_atom": 18, "magnetic_order": "none"}, "notes_on_the_results": {"notes": ["Aligned by the mean electrostatic potential, HSE06's valence-band top lies 0.28 eV below r²SCAN+rVV10's, and its conduction-band bottom 0.22 eV above r²SCAN+rVV10's, whose gap is 1.10 eV with the supercell's settings. These values leave out spin–orbit coupling, which narrows the ground state's gap by 0.10 eV. Unless it is said below, a deep level stays put while those edges move, so its depth changes by that edge's shift.", "The defect is neutral at every Fermi level, with no level in the gap. No positive state was found to be stable in the gap (though the crossing (+1/0) lies only 0.34 eV inside the valence band).", "At a charge of 0, it has 4 Se at 2.66 Å, where Cd had 4 Se at 2.64 Å.", "At a charge of +2 it or the atoms near it can rearrange, but the best such structure that was found misses being stable by 0.52 eV where it comes nearest: it has 4 Se at 2.50 to 2.96 Å, where Cd had 4 Se at 2.64 Å, and lies 1.0 Å off the site, and 2 Se atoms have moved 0.9 to 1.0 Å off their sites.", "These energies put the crystal 18 meV per atom above its competing phases, which is within the functional's error, so the chemical potentials are those at which those phases coexist.", "At a charge of +1, where it isn't stable, the last carriers may be the band's own, which only so small a cell holds near the defect. An electron that might trap itself beside it wasn't sought. Only the nearest neighbours are listed, so longer bonds may be left out."]}, "run_times": {"this_property": ["Our DFT code, r²SCAN single point, 2 runs (8 atoms): 10 s (75 k-points) and 16 s (200 k-points) on 4 vCPUs (Intel Xeon).", "Our DFT code, r²SCAN single point with band energies, 3 runs (8 atoms, 75 k-points): from 11 s (bands at 3 k-points) to 28 s (bands at 49 k-points) on 4 vCPUs (Intel Xeon), summing to 54 s.", "Our DFT code, HSE06 single point (8 atoms, 75 k-points): 32 s on 16 vCPUs (Intel Xeon).", "Our DFT code, r²SCAN DFPT Γ-point phonons, permittivity and Born charges with their ground state (8 atoms, 5×5×5 k-mesh, 10×10×10 k-mesh for the field's response in a reduced basis): 21 min on 16 vCPUs (Intel Xeon).", "pydefect, finite-size charge corrections, 15 runs: 2 to 3 s each on 4 vCPUs (AMD EPYC), summing to 32 s.", "Its runs, timed or not, include those on the perfect crystal, and any on an element, but not those behind its hull of competing phases."]}}